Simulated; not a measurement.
{"formula": "MgAl2O4", "space_group": "P3m1", "property": "lattice thermal conductivity", "of": {"temperature_K": 300}, "method": {"name": "the phonons' Boltzmann equation with three-phonon, four-phonon and isotope scattering, and wave-like tunnelling between branches, on forces from r²SCAN", "program": "The DFT code, phono3py 4.13 and FourPhonon 1.3, with our own scripts for the force constants", "known_error": "In our test of r²SCAN near 300 K on 44 crystals that are bonded in three dimensions, it lay typically 13% above single crystals' measured values and 50% above polycrystals', and one in ten was off by a factor of 2."}, "notes": ["The conductivity is a mean over directions, for the perfect lattice as it is at 0 K, whether or not that survives to this temperature.", "The force constants were fitted to the forces in 48 randomly displaced supercells, with Born charges found by perturbation theory with r²SCAN.", "The strongest bonds set the cubic forces' share, which says little of a loosely held atom.", "The carriers' medians are weighted by the heat that each mode carries, and that of the free path needn't be the product of the other two. These medians follow whichever modes still carry the heat, so more scattering can raise them.", "Branches are counted from the lowest at each wavevector.", "The phonons' mesh has 147 wavevectors, and a listed mode's share of the heat is that of all its equivalent wavevectors together. The modes nearest Γ also stand for the longer waves that the mesh misses, so their shares, and those of the lowest frequencies, depend on the mesh.", "Tunnelling between branches is in the conductivity, and is left out of the shares of the heat and of the medians.", "This cell is nearly made up of copies of a smaller one, whose branches it folds together, so tunnelling's share isn't settled. In our test, on structures that a learned potential relaxed and with its forces, practically pure MgO, Si and AlN in cells of 16 to 64 atoms got 11 to 25% less conductivity than in their own cells, and up to 22% of it counted as tunnelling, against under 1%.", "The crystal is taken as perfectly ordered, and any mixing of its elements on one kind of site, as in a solid solution, would usually lower the conductivity, and greatly if their masses differ widely.", "An element's sites are numbered in the order in which the structure lists them.", "Wavevectors q are in the reciprocal axes of the conventional cell.", "The remaining notes are on the crystal's structure and ground state.", "The gap in r²SCAN is typically 20 to 30% too narrow, by our tests."], "values": {"conductivity_W_per_m_K": 25, "conductivity_by_axis_W_per_m_K": {"a": 26, "b": 26, "c": 25}, "isotopically_pure_conductivity_W_per_m_K": 26, "conductivity_in_100_nm_grains_W_per_m_K": 13, "conductivity_by_axis_within_one_100_nm_grain_W_per_m_K": {"a": 13, "b": 13, "c": 12}, "frequency_below_which_heat_is_carried_in_100_nm_grains_cm-1": {"50%": 142, "90%": 278}, "percent_of_heat_by_the_lowest_three_branches_in_100_nm_grains": 46, "lattice_thermal_diffusivity_mm2_per_s": 8.7, "isochoric_heat_capacity_MJ_per_m3_K": 2.9, "heat_carriers": {"median_free_path_nm": 99, "median_speed_km_per_s": 5.9, "median_lifetime_ps": 15, "percent_of_heat_capacity_that_carries_half_the_heat": 0.73}, "frequency_below_which_heat_is_carried_cm-1": {"50%": 111, "90%": 198}, "percent_of_heat_by_frequency_cm-1": {"0 to 50": 7, "50 to 100": 34, "100 to 150": 31, "150 to 200": 18, "200 to 250": 3, "250 to 300": 2, "over 300": 4}, "percent_of_heat_by_branch": {"1": 16, "2": 28, "3": 14, "4": 11, "5": 13, "6": 5, "7 to 126": 13}, "modes_that_carry_the_most_heat": [{"branch": 3, "at": "q = (1/7, 0, 0)", "equivalent_wavevectors": 6, "frequency_cm-1": 98, "speed_km_per_s": 10, "lifetime_ps": 22, "percent_of_heat": 7.5}, {"branch": 2, "at": "q = (1/7, 0, 0)", "equivalent_wavevectors": 6, "frequency_cm-1": 56, "speed_km_per_s": 6.0, "lifetime_ps": 50, "percent_of_heat": 6.0}, {"branch": 2, "at": "q = (0, 1/7, 1/3)", "equivalent_wavevectors": 6, "frequency_cm-1": 75, "speed_km_per_s": 6.5, "lifetime_ps": 38, "percent_of_heat": 4.5}, {"branch": 5, "at": "q = (0, 0, 1/3)", "equivalent_wavevectors": 2, "frequency_cm-1": 84, "speed_km_per_s": 10, "lifetime_ps": 39, "percent_of_heat": 4.3}, {"branch": 2, "at": "q = (1/7, 0, 1/3)", "equivalent_wavevectors": 6, "frequency_cm-1": 79, "speed_km_per_s": 6.2, "lifetime_ps": 38, "percent_of_heat": 4.1}, {"branch": 5, "at": "q = (0, 1/7, 1/3)", "equivalent_wavevectors": 6, "frequency_cm-1": 128, "speed_km_per_s": 9.9, "lifetime_ps": 15, "percent_of_heat": 4.0}, {"branch": 1, "at": "q = (1/7, 0, 0)", "equivalent_wavevectors": 6, "frequency_cm-1": 48, "speed_km_per_s": 5.3, "lifetime_ps": 40, "percent_of_heat": 3.8}, {"branch": 2, "at": "q = (1/7, 1/7, 1/3)", "equivalent_wavevectors": 12, "frequency_cm-1": 111, "speed_km_per_s": 6.0, "lifetime_ps": 19, "percent_of_heat": 3.1}], "heat_capacity_weighted_anharmonic_linewidth_percent_of_frequency": 0.79, "cubic_forces_at_classical_thermal_displacements_percent_of_harmonic": 12, "four_phonon_percent_of_heat_carrying_phonons_scattering": 2, "tunnelling_percent_of_conductivity": null}, "measured": ["Measured on MgAl2O4 (spinel, Fd-3m): thermal conductivity 0.15 W/(cm K) (single crystal, 298 K).", "Measured on MgAl2O4 (Fd-3m): thermal conductivity 23 W/(m K) (single crystal, 303 K, digitized by NIST from a figure with several data sets).", "Measured on MgAl2O4 (spinel, Fd-3m): thermal conductivity 14.6 W/(m K) (300 K).", "Measured on MgAl2O4 (Fd-3m): thermal conductivity 15 W/(m K) (ceramic).", "Measured on MgAl2O4 (spinel, Fd-3m): thermal conductivity 15.1 W/(m K) (ceramic).", "Measured on MgAl2O4 (spinel, Fd-3m): thermal conductivity 14.6 W/(m K) (298 K)."], "structure": {"cell": {"a": 5.713, "c": 14.005}, "sites": [["Mg", "1a", 0, 0, 0], ["Mg", "1a", 0, 0, 0.2491], ["Mg", "1a", 0, 0, 0.6223], ["Mg", "1b", "1/3", "2/3", 0.3379], ["Mg", "1b", "1/3", "2/3", 0.58], ["Mg", "1c", "2/3", "1/3", 0.9178], ["Al", "1b", "1/3", "2/3", 0.9611], ["Al", "1c", "2/3", "1/3", 0.2931], ["Al", "1c", "2/3", "1/3", 0.6696], ["Al", "3d", 0.1689, 0.8311, 0.7933], ["Al", "3d", 0.5002, 0.4998, 0.1267], ["Al", "3d", 0.8361, 0.1639, 0.458], ["O", "1a", 0, 0, 0.3857], ["O", "1a", 0, 0, 0.8584], ["O", "1b", "1/3", "2/3", 0.1967], ["O", "1b", "1/3", "2/3", 0.7219], ["O", "1c", "2/3", "1/3", 0.0558], ["O", "1c", "2/3", "1/3", 0.5405], ["O", "3d", 0.1539, 0.8461, 0.5301], ["O", "3d", 0.1845, 0.8155, 0.0472], ["O", "3d", 0.481, 0.519, 0.8726], ["O", "3d", 0.5206, 0.4794, 0.3808], ["O", "3d", 0.815, 0.185, 0.2042], ["O", "3d", 0.8369, 0.1631, 0.7171]], "relaxed_in": "r²SCAN", "starting_structure": "a calculated one from the Materials Project"}, "ground_state": {"method": "r²SCAN", "program": "dft", "energy_above_hull_meV_per_atom": 9, "magnetic_order": "none"}, "notes_on_the_results": {"notes": ["The conductivity would be 2% higher without four-phonon scattering, and unchanged in the relaxation-time approximation.", "Our own correction for the longest sound waves, which phono3py's mesh samples poorly, gives 17% of the conductivity.", "The grains' walls are taken to scatter every phonon. The conductivity in grains includes 1.1 W/(m K) of tunnelling, which was calculated again with the walls' scattering added to the modes' widths. The values by axis within one grain include tunnelling.", "Tunnelling isn't calculated again for the mean values without four-phonon scattering and with one isotope of each element, but is held at 1.2 W/(m K).", "By the fitted force constants, the lowest optical mode at Γ is 113 cm⁻¹, moving the atoms mostly perpendicular to c, with 44% of its kinetic energy on O (11% on O9), 43% on Al (22% on Al4 and 11% on Al6) and 13% on Mg; and the lowest mode of the waves that double the cell, at A, is 60 cm⁻¹, moving the atoms mostly perpendicular to c, with 44% of its kinetic energy on O (11% on O11), 38% on Al (19% on Al5) and 17% on Mg. A mode can be low because its atoms are heavy, so these shares needn't show which atom is held most loosely.", "A separate calculation of its harmonic spectrum, by frozen waves, found no imaginary mode at its own wavevectors.", "The remaining notes are on the crystal's structure and ground state.", "The crystal lies 9 meV per atom above another structure of this formula, a measured one (COD 9005807) in space group Fd-3m."]}, "run_times": {"this_property": ["Drawing of randomly displaced supercells: 6 s on 4 vCPUs (AMD EPYC).", "r²SCAN single point, 52 runs: from 10 s (126 atoms, 3 k-points) to 46 s (210 atoms, 6 k-points) on 16 vCPUs (AMD EPYC), summing to 17 min.", "r²SCAN DFPT permittivity and Born charges with their ground state (42 atoms, 36 k-points, further k-points of its own for the field's response): 24 s on 16 vCPUs (AMD EPYC).", "phono3py and FourPhonon, phonon Boltzmann transport with three-phonon scattering and randomly sampled four-phonon processes, after a fit of force constants to given forces (42 atoms, 147 three-phonon q-points): 13 min on 16 vCPUs (AMD EPYC).", "Together these used 8.2 vCPU-hours."]}}